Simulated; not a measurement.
{"step": "Cu(hfac)(vtms)* → Cu(hfac)* + vtms*", "abbreviations": {"vtms": "vinyltrimethylsilane, SiC5H12", "hfac": "hexafluoroacetylacetonate, C5HO2F6"}, "face": "θ-CuAl₂(001)", "about": "Part of a network of reactions for the thermal atomic layer deposition of CuAl2 on itself. The slab was cut from the crystal at rev-vdW-DF2's lattice (a = 6.044, c = 4.870 Å), and is 7.1 Å thick, with its lowest 55% of atoms held and Al outermost. In rev-vdW-DF2 it had the lowest surface energy of 29 endings of 9 low-index faces that aren't polar, each in its smallest cell, at chemical potentials midway between those of the film's equilibria with its two neighbouring solids. In rev-vdW-DF2's tests of this slab with Cl, CO and an adatom, a finer k-mesh than the energies' moved an energy of adsorption by up to 0.07 eV (5.8%), a wider cell (where the site was the same) by 0.02 eV (1.8%), and more held layers by 0.10 eV (8.0%), where the percentages are of those energies' mean size. The film is taken to be this form of the crystal, though it may grow in another, or be amorphous.", "method": "Plane-wave PAW DFT in our DFT code. rev-vdW-DF2 made the structures and vibrations, from starts that learned potentials proposed, and r²SCAN+rVV10, optB88-vdW and RPBE are single points on those structures. optB88-vdW is close kin to rev-vdW-DF2, so their agreement shows little, and RPBE has no dispersion, so it binds large fragments too weakly. A star marks what is adsorbed. Each fragment is alone in its cell on a clean face, where a film that grows is crowded and rough. Energies are electronic, with no zero-point energy unless they say so. The slab is Al80Cu30, with its lowest 60 atoms held, in a cell of 1.83 nm² by 27.5 Å, with a dipole correction. Its k-mesh is 2×2 shifted for structures and 3×3 for energies, which are extrapolated from a Gaussian smearing of 0.2 eV. Each energy had a search for lower electronic states. rev-vdW-DF2's also tested for a magnet, and the other methods have spin only where it found one. Wavenumbers are with the slab held still, so by the reduced mass the stretch of a bond to one of its atoms is too low, by up to about half where that atom is much the lighter. Reactants and products are each at their lowest found, and apart, from runs that aren't among those timed here. For a metal complex that any cycle doses, a whole silane, H2, O2, O3 and N2O, that is only among the forms in which it lands from the gas. Free molecules and solids were relaxed in rev-vdW-DF2 too, in cells and meshes of their own, and each method has one cutoff for them and the slab. Atoms count as bonded within 1.22 times the sum of their covalent radii plus 0.1 Å, and hollows of different stacking aren't told apart.", "search": "The learned potential PET-MAD began 32 scans, and refined the lowest, which it also tried at 24 other places. Another learned potential climbed from 32 copies of the lowest tops. DFT tried 2 of the lowest paths, and a lower one may exist. Moves between sites and conformers are taken to be faster than the step. One calculator jumped between all these structures, which is the likely cause of any warning on its trajectory's energy.", "known_errors": ["Against 15 barriers of small molecules on Ru, Rh, Ir and NiAl, derived from measurements (three are those of functionals that match molecular beams, one of them RPBE), the mean absolute error was 0.41 eV (46% of the mean size) in rev-vdW-DF2, 0.50 (55%) in r²SCAN+rVV10, 0.35 (39%) in optB88-vdW and 0.16 (18%) in RPBE. On average rev-vdW-DF2 put the 7 from the gas 0.56 eV (77%) too low, the 5 splittings on the surface 0.29 eV (31%) too low and the 3 recombinations 0.28 eV (22%) too high. In rev-vdW-DF2, 29 differences between them of over 0.2 eV (0.87 on average) were 58% off, and 86% had the right sign. So rev-vdW-DF2 missed our pass mark (0.2 eV and 25%, with differences under 50% off and 85% right in sign). RPBE met it. Trends between faces are barely tested. No measured case had a halogen, a precursor or a large ligand, or was on Mo or a silicide.", "In all 26 whole reactions that were checked against tabulated enthalpies (of metal halides, carbonyls and RuO₄), all four methods put the way from the gaseous precursor to the film too far uphill, by a mean 1.6 to 1.9 eV a molecule (47% to 57% of the mean size). Their spread doesn't show this error, and how it's shared among the steps is unknown.", "A random 162 steps were searched again on PET-MAD alone, about three times as hard and from another seed. In rev-vdW-DF2 its top was over 0.1 eV lower (about 14% of a typical barrier) in 24, and that much higher in 11. Only 10 of the lower ones were converged saddles that lead to the products, and those were at most 0.5 eV lower.", "As a test of the program alone, VASP made r²SCAN+rVV10 single points on the same structures for 1099 steps of smaller fragments without spin. Its barriers differed from our DFT code's by a mean 0.004 eV (0.6% of their mean size), and by at most 0.03."], "outcome": "On the lowest proposed path DFT couldn't converge this step's saddle, so the barrier is only an estimate, which may be too high or too low. The top is no stationary point: DFT relaxed it with its reacting coordinates held where PET-MAD's path was highest, and with springs on any other bond within the adsorbate that was about to part. Its distances from the slab were held too, as a first relaxation slid away from that point or was otherwise unsound. ", "reaction_energy_eV": {"rev-vdW-DF2": -1.0, "r²SCAN+rVV10": -1.22, "optB88-vdW": -0.97, "RPBE": -0.84, "range": "0.38 eV, 38% of their mean size (0.25 eV without RPBE)", "signs": "agree"}, "in_rev-vdW-DF2": {"apart": {"Cu(hfac)(vtms)*": "Cu to 3 Al; O to 1 Al (×2); C to 1 Al", "Cu(hfac)*": "Cu to 3 Al and 1 Cu; O to 1 Al; C to 1 Al; O to 2 Al", "vtms*": "C to 1 Al (×2)"}, "at_the_top": {"bonds_to_the_slab_Å": {"Cu1–Al(s)": [2.29, 2.4, 2.58], "O20–Al(s)": [1.84], "C21–Al(s)": [2.13], "O25–Al(s)": [1.79], "F33–Al(s)": [2.03]}, "own_bonds_Å": {"C2–C5": 1.34, "C5–Si7": 1.88, "Si7–C8": 1.88, "Si7–C12": 1.88, "Si7–C16": 1.9, "Cu1–O20": 2.06, "O20–C21": 1.47, "C21–C22": 1.5, "C22–C24": 1.35, "C24–O25": 1.32, "C24–C26": 1.52, "C26–F27": 1.36, "C26–F28": 1.35, "C26–F29": 1.35, "C21–C30": 1.51, "C30–F31": 1.33, "C30–F32": 1.33, "C30–F33": 1.48}, "bader_charge_e": -3.22, "bader_charges_e": {"Cu1": -0.6, "C2": -0.07, "C5": -0.7, "Si7": 2.79, "C8": -0.71, "C12": -0.7, "C16": -0.72, "O20": -1.24, "C21": -0.05, "C22": -0.05, "C24": 0.67, "O25": -1.38, "C26": 1.73, "F27": -0.64, "F28": -0.62, "F29": -0.64, "C30": 1.59, "F31": -0.62, "F32": -0.64, "F33": -0.7}, "work_function_eV": {"clean": 4.06, "with_it": 4.15}, "largest_move_of_a_slab_atom_Å": 0.51, "wavenumbers_cm-1": "49i 9 14 21 27 42 52 56 62 63 69 76 80 102 111 118 123 129 137 157 166 177 192 193 214 214 227 234 248 260 279 297 334 348 374 408 455 464 489 495 504 511 564 571 625 653 654 666 679 681 687 690 739 749 750 810 812 821 831 842 878 921 938 975 991 1030 1061 1121 1144 1152 1207 1220 1230 1236 1244 1246 1370 1382 1391 1401 1404 1407 1411 1414 1581 1617 2911 2912 2926 2940 2977 2983 2988 2999 3007 3010 3019 3057 3074"}}, "notes": ["vtms* is taken as it lands from the gas, with no full bond from its Si to the slab. A form with one may be much lower, and may be the one in which it lands on another face.", "Whatever has over nine atoms other than H is in a wider cell than the rest. Each energy is taken against its own cell's clean slab."], "doubts": ["Some of these results are doubtful; see the notes after them."], "notes_on_the_results": {"doubts": ["On PET-MAD the molecule broke as it landed in 40 of 112 tries, so it probably also has a faster way to split than this one."]}, "run_times": ["a search for a fragment's poses with the learned potential PET-MAD (143 atoms): 3,573 s on 16 vCPUs (AMD EPYC).", "a search for a step's saddles with the learned potential PET-MAD (143 atoms): 4,253 s on 16 vCPUs (AMD EPYC).", "rev-vdW-DF2 search for a saddle and its ends in our DFT code, with the learned potential PET-MAD choosing the steps, 3 runs (143 atoms): 967 to 6,783 s each on 16 vCPUs (AMD EPYC).", "rev-vdW-DF2 relaxation of a slab in our DFT code (110 atoms): 31 s on 16 vCPUs (AMD EPYC).", "rev-vdW-DF2 single point on a slab in our DFT code, with a search for lower electronic states, 3 runs (110 to 143 atoms): 26 to 297 s each on 16 vCPUs (AMD EPYC).", "r²SCAN+rVV10 single point on a slab in our DFT code, with a search for lower electronic states, 2 runs (110 to 143 atoms): 165 to 226 s each on 16 vCPUs (AMD EPYC).", "optB88-vdW single point on a slab in our DFT code, with a search for lower electronic states, 2 runs (110 to 143 atoms): 61 to 75 s each on 16 vCPUs (AMD EPYC).", "RPBE single point on a slab in our DFT code, with a search for lower electronic states, 2 runs (110 to 143 atoms): 47 to 68 s each on 16 vCPUs (AMD EPYC).", "searches for saddles and their ends with a learned potential, and not DFT (143 atoms): 35 s on one shared H100.", "rev-vdW-DF2 relaxation of a held top in our DFT code, with the learned potential PET-MAD choosing the steps (143 atoms): 97 s on 16 vCPUs (AMD EPYC).", "rev-vdW-DF2 force constants of an adsorbate by finite differences in our DFT code, 6 runs (143 atoms): 612 to 1,352 s each on 16 vCPUs (AMD EPYC)."]}